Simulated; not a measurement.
{"material": "amorphous Sb₂₉Ge₂₃S₂₄Se₂₄", "nominal_atomic_percent": {"Ge": 23.0, "S": 24.0, "Sb": 29.0, "Se": 24.0}, "how_its_cells_were_made": "A learned potential (a NEP) cooled 6 melts of about 100 atoms (starting temperature 1200 K) at 0.7 K/ps, under 0.3 GPa, and another, PET-MAD, annealed them. VASP, in r²SCAN+rVV10 without spin, then relaxed each glass's atoms and volume at 0 K. The melts were cooled under a load, which was chosen to bring six trial glasses near their measured densities. So fast a quench leaves more disorder than a real glass has, and the composition may really crystallise or unmix.", "cell": "Number 5 of 6. One cell's values scatter about the glass's.", "atoms_in_the_cell": {"Ge": 22, "S": 23, "Sb": 28, "Se": 23}, "structure": {"method": "A learned potential's quench, last relaxed in r²SCAN+rVV10 by our DFT code.", "cubic_cell_side_angstrom": 13.976, "positions_angstrom": {"Ge": [[9.03, 1.14, 3.49], [12.1, 5.34, 13.71], [7.27, 9.23, 11.21], [9.38, 4.33, 11.78], [6.17, 12.43, 5.91], [0.21, 0.65, 6.77], [3.3, 9.78, 13.09], [3.28, 5.68, 8.81], [6.63, 1.78, 6.97], [10.88, 4.16, 3.38], [8.42, 2.81, 0.59], [1.13, 7.09, 11.57], [4.46, 4.67, 6.82], [10.13, 12.03, 1.58], [6.22, 3.75, 9.85], [1.08, 9.08, 7.78], [12.6, 4.63, 6.65], [6.75, 9.38, 6.94], [11.51, 3.7, 8.85], [1.82, 7.84, 4.2], [9.26, 9.12, 8.02], [3.96, 7.85, 9.8]], "S": [[10.38, 8.85, 3.74], [4.35, 13.27, 5.0], [1.2, 5.45, 9.59], [6.52, 8.36, 13.11], [0.91, 10.87, 6.45], [11.99, 0.21, 6.84], [10.66, 13.49, 13.93], [11.88, 10.61, 1.27], [11.37, 3.06, 5.27], [7.2, 4.83, 11.51], [10.57, 10.76, 11.56], [6.16, 8.19, 9.51], [6.85, 11.44, 11.29], [12.17, 7.59, 13.39], [10.57, 2.52, 1.87], [4.11, 4.17, 10.35], [3.5, 7.34, 11.91], [9.41, 12.44, 8.62], [7.87, 0.62, 1.51], [9.54, 2.58, 8.64], [10.89, 5.27, 10.41], [0.92, 9.69, 12.97], [4.9, 6.36, 5.22]], "Sb": [[3.54, 1.57, 2.01], [0.62, 3.31, 2.32], [4.0, 8.82, 5.38], [5.59, 0.32, 12.75], [8.72, 7.48, 4.97], [13.51, 2.13, 13.87], [8.54, 3.66, 6.69], [8.99, 12.61, 11.07], [2.99, 13.04, 12.31], [4.43, 6.34, 1.06], [5.38, 3.07, 3.56], [9.79, 8.62, 10.66], [1.99, 1.79, 12.36], [12.36, 8.2, 5.06], [4.35, 2.86, 13.57], [4.2, 1.78, 5.87], [11.68, 10.02, 7.3], [3.35, 5.19, 3.53], [1.28, 2.5, 9.45], [12.7, 12.17, 13.59], [13.0, 1.03, 3.41], [5.32, 9.96, 3.06], [0.23, 8.06, 0.72], [8.53, 8.58, 0.56], [6.69, 7.52, 2.54], [11.86, 12.59, 8.7], [0.32, 10.12, 4.14], [5.35, 13.33, 1.51]], "Se": [[12.75, 5.35, 2.5], [8.82, 5.32, 3.42], [1.07, 13.96, 4.66], [7.9, 0.05, 6.01], [13.08, 8.84, 9.1], [5.87, 11.43, 7.99], [9.58, 2.1, 12.42], [9.99, 6.83, 7.2], [1.28, 7.07, 6.55], [10.38, 12.95, 3.71], [6.43, 1.43, 9.38], [7.39, 10.75, 4.72], [9.57, 5.59, 13.76], [2.74, 9.82, 9.32], [3.25, 8.64, 1.4], [0.6, 3.05, 6.7], [12.79, 2.2, 10.26], [2.99, 12.06, 0.76], [1.47, 13.85, 8.56], [8.02, 11.12, 1.06], [1.31, 5.81, 13.8], [6.67, 5.19, 7.96], [0.16, 13.87, 1.25]]}}, "density": {"method": "The volume that VASP's r²SCAN+rVV10 gave after the learned potential's quench.", "known_error": "It was about 4% under the measured density in 32 chalcogenide glasses and films.", "g_per_cm3": 4.6}, "thermal_conductivity": {"method": "Calculated by the harmonic theory of Allen and Feldman, in r²SCAN+rVV10 without spin, by our plane-wave PAW DFT code. That relaxed the cell's atoms again at its volume, to 0.003 eV/Å, and found its force constants by perturbation theory, at 300 eV and Γ. They were interpolated to 4×4×4 wavevectors, with the long-ranged forces of the Born charges. A mode's diffusivity sums its couplings to the others by the heat flux, and we gave that sum's delta function a Gaussian's standard deviation of 0.46 meV, which is four spacings of the lower half of the modes. The modes have Bose–Einstein statistics, and the structure is frozen at every temperature. Anharmonicity, the long free paths of sound waves, any electrons' heat and a film's interfaces are left out.", "known_error": "It usually reads low, and it failed its check on changes. For about 35 chalcogenide glasses and films at room temperature, it gave a median of about 0.75 of the measured value, and 0.6 to 1.15 for eight in ten. Most bulk selenides read about 0.7, as did Ge₂Sb₂Te₅, the best-measured film, while one laboratory's films and two Te-rich glasses mostly read high. It followed the changes among bulk Ge–Ga–Se glasses, but among like tellurides it did worse than assuming none. Other temperatures are unchecked, and many such glasses soften or crystallise below 600 K.", "at_300_k_w_per_m_k": 0.167, "along_x_y_and_z_at_300_k_w_per_m_k": [0.173, 0.164, 0.166], "by_temperature_w_per_m_k": {"100 K": 0.148, "150 K": 0.159, "200 K": 0.164, "250 K": 0.166, "300 K": 0.167, "400 K": 0.169, "500 K": 0.17, "600 K": 0.17}}, "dielectric_response": {"method": "Perturbation theory in r²SCAN+rVV10 by our DFT code, on one shifted k-point, with the ions' part from the harmonic modes at Γ. One soft mode can dominate that part in a cell.", "known_error": "These weren't checked against measurements, and defect levels in a quenched cell's gap can inflate them. In 99 chalcogenide cells the electronic constant was a median 6% above that of a method in VASP, and the static one 9%. In this cell, the program warned that the k-points may be too few for this response.", "electronic_dielectric_constant": 10.5, "static_dielectric_constant": 24.1, "mean_born_charges_e": {"Ge": 2.25, "S": -2.18, "Sb": 1.63, "Se": -1.96}}, "run_times": ["r²SCAN+rVV10 relaxation, perturbation theory with a field and Allen–Feldman sums in our DFT code (96 atoms): 633 s on 16 vCPUs (AMD EPYC)."]}